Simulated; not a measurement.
{"formula": "CdGeP2", "space_group": "I-42d", "property": "the gap in a hybrid whose share of exact exchange follows the crystal's screening", "method": {"name": "a dielectric-dependent hybrid, starting from the crystal as relaxed in r²SCAN", "program": "dft", "run_in": "DD-r²SCANH with spin–orbit coupling", "in_general": "DD-r²SCANH is r²SCAN with a share 1/ε∞ of exact exchange at every range. Elements beyond Ni bring spin–orbit coupling, except beside some lanthanides. Zero-point motion, narrowing wide gaps by up to 1 eV, is omitted. Allowing for both, over 39 solids (Riemelmoser et al., 2026, Nat. Commun. 17, 8323) its mean error was 0.1 eV for gaps under 4.5 eV and 0.4 above. HSE06 rivals it only below 2 eV. The DFT code gives the permittivity and the levels, and our own scripts find the band edges among them.", "caveats": ["This hybrid has no fitted number, but its authors chose r²SCAN as its base by agreement with measured band gaps, and this crystal may have been among those compared."]}, "notes": ["The DFT code calculated the crystal as relaxed in r²SCAN, with no atom moved, in the dielectric-dependent hybrid DD-r²SCANH, which here is r²SCAN with 9.2% exact exchange at every range."], "structure": {"cell": {"a": 5.76, "c": 10.828}, "sites": [["Cd", "4a", 0, 0, 0], ["Ge", "4b", 0, 0, 0.5], ["P", "8d", 0.2834, 0.25, 0.125]], "relaxed_in": "r²SCAN", "starting_structure": "a measured one from the Crystallography Open Database"}, "values": {"band_gap_by_DD-r²SCANH_in_eV": 1.7, "excess_of_the_least_direct_gap_over_the_band_gap_by_DD-r²SCANH_in_eV": 0, "electronic_permittivity_by_r²SCAN": 10.84}, "notes_on_the_results": {"notes": ["That share is the inverse of the electronic permittivity, which by perturbation theory in r²SCAN is 10.8, the mean of the principal values 10.8, 10.8 and 10.9.", "Band gap in DD-r²SCANH, with spin–orbit coupling: 1.70 eV, direct, at Γ. Without the coupling the band gap is the same."]}, "run_times": {"this_calculation": ["r²SCAN DFPT permittivity and Born charges with their ground state, 2 runs (8 atoms): 2.7 min (147 k-points, 256-point k-mesh for the field's response in a reduced basis) and 15 min (600 k-points, 1,152-point non-uniform k-mesh for the field's response in a reduced basis) on 16 vCPUs (Intel Xeon).", "r²SCAN-based global hybrid single point with band energies (8 atoms, 75 k-points, bands at 3 k-points): 30 s on 16 vCPUs (AMD EPYC).", "r²SCAN+SOC single point with band energies (8 atoms, 32 k-points, with a search for the band edges over many further k-points): 30 s on 16 vCPUs (AMD EPYC).", "r²SCAN-based global hybrid+SOC single point (8 atoms, 75 k-points): 83 s on 16 vCPUs (AMD EPYC).", "Together these used 5.4 vCPU-hours."]}}